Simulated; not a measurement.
{"what": "The passage of one Bi atom through monolayer 1H-MoS₂ with O in place of both S atoms of one column.", "series": ["Metals through monolayer 1H-MoS₂ with O in place of both S atoms of one column (the metal changes)", "Bi through openings in monolayer 1H-MoS₂ (the opening changes)"], "method": "Plane-wave PAW DFT in our DFT code, with a smooth cutoff about 540 eV, Gaussian smearing of 0.01 eV, a dipole correction and a search for lower electronic states at each minimum and top. Structures, and every value that names no other method, are from r²SCAN+rVV10 on Γ alone, at its own lattice constant. The values of HSE06+rVV10, rev-vdW-DF2, RPBE are single points at those structures, and not their own minima or saddles. HSE06's rVV10 has our DFT code's own fitted damping. RPBE has no dispersion. Each value under energies includes the change that r²SCAN+rVV10 gave on a Γ-centred 3×3 k-mesh. The periodic cell is neutral, with one guest, and the sheet free-standing, with no substrate, metal film or field. Energies are static, with no zero-point or thermal terms, and with collinear spin and no spin–orbit coupling.", "search": "The learned potential PET-MAD-S 1.6 proposed the structures: it dropped the atom on up to ten spots of each face (or of one, where they're alike) and put it at 16 random places in the sheet, all within 2.4 Å of the defect's middle, and relaxed 12 ways through, of which 3 had their minima relaxed in DFT. The minima and tops given here were then relaxed in r²SCAN+rVV10, with every atom free and the cell fixed, the tops by a climbing elastic band. The atom was also dropped into the widest channel in r²SCAN+rVV10 itself. The path is the lowest over all those hops, which may be joined through copies by symmetry. Hops that looked far lower than the highest weren't climbed. No path was tried on which the atom stays behind in place of one of the sheet's, so a lower route may exist.", "lab_check": "The barriers are unchecked, as we found no measured one for a metal's passage through a known opening. Against related measurements, mostly on supported sheets or bulk crystals, r²SCAN+rVV10 missed two of our marks. Taking a top under the free atom's energy plus 0.3 eV as passable, it gave 4 of 5 reported outcomes (3 of them inferred with DFT's help), but not the only one that was blocked, Au at bilayer silica. For K on graphene it gave a binding 46% (0.46 eV) stronger, and a height just over 7% lower, than those on graphite, against marks of 25% and 7%. It met our marks on 6 bond lengths in graphene's holes (1.2% off on average; 4 are EXAFS fits of N-doped carbon powders) and on adatoms' sites and magnetism (5 of 6 right, but not Co's site).", "known_errors": "The search can miss a lower path or minimum. A second one, with other random starts and twice the effort, moved 5 of 58 random cases' barriers by over 0.1 eV: one down by 0.4 eV (53%), and four up by 8 to 14%. Another learned potential led DFT to a barrier over 0.1 eV lower in 2 of 27 (by 4 to 5%), and to such a deeper minimum in 1 of 28 (by 7% of its binding). Cells about twice as large moved 10 barriers by 0.05 eV on average (1.5% of their mean, but 45% of the smallest), and their binding energies by up to 7%, though the cases that depend most on the k-mesh weren't among them. In 4 cases VASP, on the same structures, differed by up to 0.02 eV in the barrier (at most 8%) and up to 0.13 eV in the binding energy (29% of that one).", "definitions": "A minimum counts if the guest has pulled none of the sheet's atoms from its place and lies within 3.2 Å of the defect's axis, or else only where no other was found. A landing is the lowest such one that an atom dropped from that side relaxed into, which can lie within the sheet, or at which the proposed paths stopped at over 2.1 Å from the middle on that side, if the way from there has the same top. A barrier is the path's top over that landing, so it leaves out the energy to get away again afterwards. The binding energy is the free atom's and the empty sheet's, less that of the deepest minimum that counts, which needn't lie on the path. A height is over the sheet's middle plane, as that lies about the atom. The solid metal is rhombohedral Bi.", "empty_sheet": {"cell": "Mo27S52O2", "unstrained_lattice_constant_A": 3.172, "faces_are_alike": true, "widest_straight_channel_radius_to_the_nuclei_A": 1.77, "cell_moment_muB": {"r²SCAN+rVV10": 0.0, "HSE06+rVV10": 0.0, "rev-vdW-DF2": 0.0, "RPBE": 0.0}, "highest_filled_and_lowest_empty_level_from_the_upper_vacuum_eV": {"r²SCAN+rVV10": [-6.11, -4.48], "HSE06+rVV10": [-6.43, -4.36]}, "about": "This is the lowest form that was found from starts near the plain cut. One whose atoms have hopped to other sites could be lower.", "largest_move_as_the_opening_relaxed_A": 0.16}, "free_atom_moment_muB": {"r²SCAN+rVV10": 3.0, "HSE06+rVV10": 3.0, "rev-vdW-DF2": 3.0, "RPBE": 3.0}, "outcome": "In r²SCAN+rVV10 the cell's moment is 3 μB at the upper landing and 1 at the top, so the barrier assumes that the spin changes freely on the way.", "energies": {"barrier_from_above_eV": {"r²SCAN+rVV10": 7.34, "HSE06+rVV10": 6.33, "rev-vdW-DF2": 6.96, "RPBE": 7.64}, "binding_energy_eV": {"r²SCAN+rVV10": 0.42, "HSE06+rVV10": 0.44, "rev-vdW-DF2": 0.49, "RPBE": -0.08}, "top_over_the_free_atom_eV": {"r²SCAN+rVV10": 6.92, "HSE06+rVV10": 5.89, "rev-vdW-DF2": 6.47, "RPBE": 7.72}, "deepest_minimum_over_the_solid_metal_eV": {"r²SCAN+rVV10": 2.13}, "top_over_the_solid_metal_eV": {"r²SCAN+rVV10": 9.47}, "deepest_minimum_over_an_adatom_on_the_perfect_sheet_eV": {"r²SCAN+rVV10": -0.09, "HSE06+rVV10": -0.07, "rev-vdW-DF2": -0.09, "RPBE": 0.03}, "top_over_an_adatom_on_the_perfect_sheet_eV": {"r²SCAN+rVV10": 7.24, "HSE06+rVV10": 6.26, "rev-vdW-DF2": 6.87, "RPBE": 7.66}}, "agreement": {"barrier_from_above": "The 4 functionals span 1.31 eV (18% of r²SCAN+rVV10's value), and agree on the sign.", "binding_energy": "The 4 functionals span 0.57 eV (136% of r²SCAN+rVV10's value), and differ in sign.", "top_over_the_free_atom": "The 4 functionals span 1.83 eV (26% of r²SCAN+rVV10's value), and agree on the sign."}, "rates": {"about": "log₁₀ of the passages a second of an atom at the upper landing, by Arrhenius's law with an assumed, and not calculated, attempt frequency of 10¹³ per second. It leaves out getting away on the far side, and the atom's leaving by easier ways.", "at_100_C": {"r²SCAN+rVV10": -86.1, "HSE06+rVV10": -72.5, "rev-vdW-DF2": -81.0, "RPBE": -90.2, "spread_in_decades": 17.7}, "at_400_C": {"r²SCAN+rVV10": -42.0, "HSE06+rVV10": -34.4, "rev-vdW-DF2": -39.1, "RPBE": -44.2, "spread_in_decades": 9.8}}, "landing_from_above": {"height_A": 4.05, "nearest_neighbours_A": {"O": [2.87]}, "guest_hirshfeld_moment_muB": 2.53, "guest_bader_charge_e": 0.2, "largest_move_of_a_sheet_atom_A": 0.01, "cell_moment_muB": {"r²SCAN+rVV10": 3.0, "HSE06+rVV10": 3.0, "rev-vdW-DF2": 3.0, "RPBE": 3.0}, "highest_filled_and_lowest_empty_level_from_the_upper_vacuum_eV": {"r²SCAN+rVV10": [-5.16, -4.42], "HSE06+rVV10": [-5.33, -4.32]}}, "top_of_the_path": {"height_A": 0.39, "nearest_neighbours_A": {"S": [2.44, 2.53], "Mo": [2.53, 2.68, 2.71]}, "guest_hirshfeld_moment_muB": 0.03, "guest_bader_charge_e": 0.7, "sheet_bonds_opened": ["Mo–S from 2.40 to 4.78 Å", "Mo–S from 2.40 to 4.21 Å"], "sheet_bonds_made": ["Mo–S from 3.86 to 2.45 Å", "Mo–S from 3.86 to 2.48 Å"], "largest_move_of_a_sheet_atom_A": 1.51, "cell_moment_muB": {"r²SCAN+rVV10": 1.0, "HSE06+rVV10": 1.0, "rev-vdW-DF2": 1.0, "RPBE": 1.0}, "highest_filled_and_lowest_empty_level_from_the_upper_vacuum_eV": {"r²SCAN+rVV10": [-5.07, -4.79], "HSE06+rVV10": [-5.31, -4.71]}, "energy_of_bending_the_sheet_alone_eV": 8.61}, "path": {"about": "From above to below, in r²SCAN+rVV10, without the finer mesh. Energies count from the landing from above, and the images' include the smearing's entropy.", "steps": [{"minimum_eV": 0.0, "height_A": 4.05, "nearest_neighbours_A": {"O": [2.87]}}, {"hop": "climbed", "top_eV": 7.3, "images_height_A": [4.05, 3.63, 2.64, 1.6, 0.39, -0.39, -1.99, -3.3, -4.05], "images_eV": [0.0, 0.64, 1.85, 6.36, 7.3, 7.3, 4.7, 1.45, 0.0], "images_cell_moment_muB": [3.0, 3.0, 1.0, 1.0, 1.0, 1.0, 1.0, 3.0, 3.0]}, {"minimum_eV": 0.0, "height_A": -4.05, "nearest_neighbours_A": {"O": [2.87]}}], "crosses_this_far_from_the_axis_A": 2.4, "higher_paths_tops_eV": [7.37, 7.37]}, "structures": {"about": "Cartesian positions in Å, from r²SCAN+rVV10, of the guest and of 24 of the sheet's atoms about its way.", "cell": [[14.276, 8.242, 0.0], [-14.276, 8.242, 0.0], [0.0, 0.0, 17.0]], "empty": ["Mo 3.14 -1.81 0.00", "Mo 1.46 0.84 0.00", "S 3.10 0.01 1.55", "S 3.10 0.01 -1.55", "Mo -1.46 0.84 0.00", "O 0.00 0.00 1.17", "O 0.00 0.00 -1.17", "S -1.56 2.68 1.55", "S -1.56 2.68 -1.55", "S 1.56 2.68 1.55", "S 1.56 2.68 -1.55", "Mo -1.57 -4.55 0.00", "S 0.00 -5.49 1.56", "S 0.00 -5.49 -1.56", "Mo -3.14 -1.81 0.00", "S -1.54 -2.69 1.55", "S -1.54 -2.69 -1.55", "Mo 1.57 -4.55 0.00", "Mo 0.00 -1.69 0.00", "S 1.54 -2.69 1.55", "S 1.54 -2.69 -1.55", "S -4.74 -2.74 -1.56", "S -3.10 0.01 1.55", "S -3.10 0.01 -1.55"], "landing_from_above": ["Bi -0.01 -0.02 4.04", "Mo 3.14 -1.81 0.00", "Mo 1.47 0.85 -0.01", "S 3.09 0.02 1.55", "S 3.10 0.01 -1.56", "Mo -1.47 0.85 -0.01", "O 0.00 0.00 1.17", "O 0.00 0.00 -1.18", "S -1.56 2.67 1.55", "S -1.56 2.68 -1.56", "S 1.56 2.67 1.55", "S 1.56 2.68 -1.56", "Mo -1.57 -4.55 0.00", "S 0.00 -5.48 1.56", "S 0.00 -5.49 -1.56", "Mo -3.14 -1.81 0.00", "S -1.53 -2.69 1.55", "S -1.54 -2.70 -1.56", "Mo 1.57 -4.55 0.00", "Mo 0.00 -1.69 -0.01", "S 1.53 -2.69 1.55", "S 1.54 -2.70 -1.56", "S -4.74 -2.74 -1.55", "S -3.09 0.02 1.55", "S -3.10 0.01 -1.56"], "top_of_the_path": ["Bi -0.79 -2.26 0.49", "Mo 3.54 -2.02 -0.03", "Mo 1.54 1.42 -0.04", "S 3.05 0.00 1.46", "S 3.02 -0.03 -1.55", "Mo -1.38 0.98 0.02", "O 0.21 0.41 1.19", "O 0.16 0.33 -1.17", "S -1.54 2.78 1.56", "S -1.55 2.73 -1.57", "S 1.59 3.03 1.62", "S 1.56 3.02 -1.70", "Mo -1.81 -4.75 0.15", "S -0.01 -5.51 1.62", "S -0.07 -5.45 -1.44", "Mo -3.43 -1.96 0.14", "S -2.32 -3.19 2.14", "S -1.98 -2.99 -1.61", "Mo 1.63 -4.62 0.06", "Mo 1.31 -0.94 0.01", "S 1.90 -2.75 1.60", "S 1.72 -2.77 -1.52", "S -4.89 -2.82 -1.53", "S -3.05 0.01 1.57", "S -3.02 -0.08 -1.44"]}, "run_times": ["relaxation with r²SCAN+rVV10 in our DFT code (3 atoms): 6 s on 8 vCPUs (AMD EPYC).", "starting structures, relaxed by the learned potential PET-MAD-S 1.6 (81 atoms): 46 s on 4 vCPUs (AMD EPYC).", "r²SCAN+rVV10 relaxations in our DFT code, with searches for lower electronic states, 10 runs (81 to 82 atoms): 117 to 1,535 s each on 16 vCPUs (AMD EPYC, AMD EPYC 9755, Intel Xeon).", "a search for resting places and paths, by the learned potential PET-MAD-S 1.6 (82 atoms): 1,098 s on 8 vCPUs (Intel Xeon).", "r²SCAN+rVV10 climbing elastic band in our DFT code, with a search for lower electronic states at its top, 3 runs (82 atoms): 2,416 to 5,556 s each on 16 vCPUs (AMD EPYC, Intel Xeon).", "single points in our DFT code, with searches for lower electronic states, by r²SCAN+rVV10, rev-vdW-DF2, RPBE, 4 runs (1 to 82 atoms): 77 to 2,194 s each on 16 vCPUs (AMD EPYC, Intel Xeon).", "HSE06+rVV10 single point in our DFT code, started from r²SCAN+rVV10's, with searches for lower electronic states, 2 runs (82 atoms): 43 to 109 s each on one H100.", "single points in our DFT code, with searches for lower electronic states, by r²SCAN+rVV10 (81 atoms): 545 s on 16 vCPUs (Intel Xeon).", "HSE06+rVV10 single point in our DFT code, started from r²SCAN+rVV10's, with searches for lower electronic states, 2 runs (1 to 81 atoms): 13 to 44 s each on one H200.", "r²SCAN+rVV10 relaxation of the solid metal in our DFT code (2 atoms): 20 s on 8 vCPUs (AMD EPYC)."]}